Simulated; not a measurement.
{"formula": "Mg2Rh3Si", "space_group": "Cmmm", "property": "orbital make-up of the electronic states", "method": {"name": "r²SCAN, with Löwdin's projections of the states", "program": "our DFT code", "known_error": "In our tests on 61 crystals, our DFT code and VASP agreed within 0.05 eV on a centre and 1 point on a share nine times in ten, but another choice of orbitals often changes a share by 10 to 60% of itself, and typically moves a centre by 0.1 eV, or by 0.3 for an early metal's d and 0.7 for a metal's p."}, "notes": ["Our DFT code projects the states on free atoms' orbitals, made orthogonal by Löwdin's method, and our own script averages over energy, so counts and shares are approximate.", "A shell's centre is the mean energy of the middle 80% of its filled states, over all its element's atoms, and its marks are the means around their 10% and 90% points. Its count includes its share of the bonds, so a formally empty shell has one too.", "Energies are from the Fermi level, and states are counted down to −12 eV, or −17 for Si 3p. A shell may have gaps between its marks, so its centre is a mean and needn't be a level. Weight in a distant band can pull a mark far out, and the centre too.", "Densities of states are of both spins, and are converged to about 5%, except beside narrow peaks and in dips. Those at the Fermi level are averaged over about 0.1 eV, so beside a steep edge they take in its tail.", "The rest of the states lies in shells that aren't named, such as most elements' outer s, or in no orbital, as between the atoms. Most metals' empty p shells aren't projected on, so their neighbours' counts and shares take in part of that weight."], "structure": {"cell": {"a": 4.242, "b": 12.726, "c": 6.124}, "sites": [["Mg", "2a", 0, 0, 0], ["Mg", "2d", 0, 0, 0.5], ["Mg", "4i", 0, 0.3336, 0], ["Rh", "4l", 0, 0.5, 0.2643], ["Rh", "8n", 0, 0.1733, 0.2741], ["Si", "4j", 0, 0.3409, 0.5]], "relaxed_in": "r²SCAN", "starting_structure": "a calculated one from the Alexandria database"}, "values": {"filled_shells": {"Rh 4d": {"electrons_per_atom": 8.7, "centre_eV": -2.61, "lower_mark_eV": -4.8, "upper_mark_eV": -1.1}, "Si 3p": {"electrons_per_atom": 2.8, "centre_eV": -4.49, "lower_mark_eV": -6.5, "upper_mark_eV": -1.2}}, "states_at_the_fermi_level_per_eV_per_atom": 0.21, "mean_states_per_eV_per_atom_in_ranges_from_the_fermi_level": {"−1.5 to 0 eV": 0.74, "−0.3 to 0 eV": 0.24, "0 to 0.3 eV": 0.19, "0 to 1.5 eV": 0.3}, "shares_at_the_fermi_level_percent": {"Rh 4d": 66, "Si 3p": 10, "the rest": 23}, "states_at_the_fermi_level_per_eV_per_atom_of_its_element": {"Rh 4d": 0.27, "Si 3p": 0.13}}, "ground_state": {"method": "r²SCAN", "program": "our DFT code", "energy_above_hull_meV_per_atom": 0, "magnetic_order": "none"}, "notes_on_the_results": {"notes": ["Within 1.5 eV of the Fermi level the density of states, per eV and atom and averaged over about 0.1 eV, is highest (1.45) at −1.20 eV. Within 1.5 eV of the Fermi level it is lowest (0.14) at +0.35 eV."]}, "run_times": {"this_property": ["Our DFT code, r²SCAN single point with density of states (12 atoms, 486 k-points, 2,816-point k-mesh for the density of states): 34 s on 16 vCPUs (AMD EPYC)."]}}